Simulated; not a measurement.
{"film": "amorphous In–Ga–Zn oxide (In:Ga:Zn = 2:1:1)", "defect": "one added H", "method": "Plane-wave PAW DFT in VASP 6.6.1, with the potentials In_d, Ga_d_GW, Zn, O and H, at 450 eV, in a periodic amorphous cell of about 72 metal atoms, made self-consistent at the one k-point (¼, ¼, ¼). Each run begins with a rough one in PBEsol, which in a charged cell gives a BRMIX warning, as it starts from neutral atoms. Every run is a single point at a structure that r²SCAN relaxed in our DFT code, in a cell that a learned potential had quenched. A defect's structure is a minimum from a search about one site. It needn't be the lowest there, nor its charge the stable one. The cell has one defect for about 100 O, and a uniform background cancels any charge. Its O are matched to the perfect film's by the least movement, which also names any vacant site, and a distance from the defect is from the nearest of that site and its H. r²SCAN and LAK are meta-GGAs, and HSE06 is a screened hybrid. A quadrupole coupling, as NMR sees it, is C_Q = eQV_zz/h, where V_zz is the largest principal value in size of the electric field gradient at the nucleus, with the atoms at rest and no spin. η is that tensor's asymmetry, from 0 to 1, and near 1 the sign of C_Q means little. Q is 2.85783 for ²H, −25.58 for ¹⁷O, 772 for ¹¹⁵In, 107 for ⁷¹Ga and 122 for ⁶⁷Zn, in mb (Pyykkö, Mol. Phys. 116, 1328, 2018), the last good to 8%. The cores are frozen, so their polarisation is left out. The atoms described are any H, any hydroxyl's O, the nearest metal to any H on metal and, where electrons are trapped, the nearby metal or pair of metals whose spheres gain most s electrons in r²SCAN. Beside an H, those must also match the metals that hold the electrons in our DFT code. If that leaves no O or no metal, the most changed one is added, which is that within 4 Å whose 1s level the defect moves most, up or down. In, Ga and Zn count as bonded to O within 2.65, 2.35 and 2.5 Å, and to H within 2.45, 2.2 and 2.25, and H to O within 1.3.", "film's_making": "The film is modelled by 8 cubic, periodic and stoichiometric cells of 171 atoms, with no surface and no hydrogen of their own. A learned potential cooled each from a melt, at 10 K/ps from 1,900 to 700 K, at no pressure. r²SCAN relaxed the cells to zero pressure, though a cube keeps a shear stress of about 1 GPa, and aged them: it put a vacancy (neutral, and +2) or a proton at each O, or a hydride beside each metal atom, relaxed, undid that and relaxed again, and kept any form that was over 0.04 eV lower with no O–O or metal–metal bond. A wider search can still find lower ones. A sputtered or ALD film isn't made so, and its structure may differ.", "known_errors": "Against PySCF's r²SCAN with all electrons in 11 small molecules, the gradients at In, Ga and Zn were on average 10 to 12% too small with the usual potentials, and 2 to 4% with semicore ones, which free the next s and p shells. With either they were about 4% too small at O, and 3% too large at H. In four cells of amorphous InGaZnO₄, semicore potentials raised In's by 10%, Ga's by 9% and Zn's by 4%. No value here is corrected for that. In five defects' cells with the usual potentials, a cutoff of 600 eV or four k-points moved an element's in r²SCAN by under 1% on average. No larger cell was tried, and no second code has repeated a film.", "lab_check": "Against seven measured couplings of Zn, Ga and O in crystalline oxides and hydroxides, r²SCAN's median miss was 20%, which misses our bar of 15%, LAK's 20% and HSE06's 18%. r²SCAN's were 20 to 26% too small at three Ga, 43% at the one Zn, and up to 17% too large at three O. With semicore potentials, which we tried afterwards, its median miss was 18%. We found none at In or H, or in a film.", "series": "Quadrupole couplings: added H atoms in amorphous In–Ga–Zn oxide (In:Ga:Zn = 2:1:1)", "cell": {"name": "cell 4, site 151", "atoms_with_no_defect": "In36 Ga18 Zn18 O99", "side_Å": 13.0, "film's_density_g/cm³": 6.1}, "charge": "+1", "hydrogen_is": "a hydroxyl", "atoms_within_4_Å_of_the_defect_or_described_below,_by_their_numbers_in_this_cell,_xyz_in_Å": "H 171: 0.00 0.00 0.00; O 157: -0.68 -0.66 0.30; O 109: 1.31 1.18 -0.16; Zn 58: -0.41 -0.11 2.21; Zn 61: -0.18 2.01 -1.17; In 6: 0.44 -2.53 -0.40; O 102: 2.29 -1.51 0.18; Ga 48: 2.76 0.09 -0.57; O 112: -0.12 1.84 2.28; In 12: -2.98 -0.27 -0.29; O 79: -2.26 1.17 -1.64; O 100: 0.13 0.99 -2.93; Zn 69: 1.63 2.23 1.43; O 151: 1.06 -0.80 3.17; Ga 46: 1.23 -0.49 -3.22; Ga 52: -1.67 2.62 1.56; O 91: -2.99 1.36 1.17; O 94: 0.67 -2.18 -2.64; O 147: -1.33 3.35 -0.09; O 81: -1.46 -3.09 -1.23; O 88: 2.80 -0.10 -2.41; O 162: 0.88 -3.29 1.47; Ga 42: -1.67 0.76 -3.42; O 150: -1.94 -0.50 3.38; Ga 39: 2.49 -2.34 1.95; O 165: -3.36 -1.83 1.01", "nuclei": [{"nucleus": "²H of atom 171", "is": "a hydroxyl's H", "neighbours_(and_how_many_O_each_metal_has)": "nearest O at 0.993 and 1.77 Å; its O has Zn at 2.01 Å (4 O), In at 2.29 Å (6 O), In at 2.40 Å (5 O)", "C_Q_MHz": {"r²SCAN": 0.214, "LAK": 0.213, "HSE06": 0.215}, "η": {"r²SCAN": 0.03, "LAK": 0.04, "HSE06": 0.03}}, {"nucleus": "¹⁷O of atom 157", "is": "a hydroxyl's O", "neighbours_(and_how_many_O_each_metal_has)": "Zn at 2.01 Å (4 O), In at 2.29 Å (6 O), In at 2.40 Å (5 O); H at 0.993 Å", "from_the_defect_Å": 0.99, "in_the_perfect_film": "Zn at 1.95 Å (4 O), In at 2.22 Å (5 O), In at 2.22 Å (6 O), Zn at 2.34 Å (5 O)", "moved_from_there_Å": 0.38, "in_the_perfect_film_in_r²SCAN": {"C_Q_MHz": 1.29, "η": 0.41}, "C_Q_MHz": {"r²SCAN": -4.32, "LAK": -4.65, "HSE06": -4.34}, "η": {"r²SCAN": 0.4, "LAK": 0.36, "HSE06": 0.39}}, {"nucleus": "¹¹⁵In of atom 12", "is": "the most changed metal within 4 Å", "neighbours": "O at 2.07, 2.10, 2.15, 2.19 and 2.40 Å; nearest metal Zn at 3.31 Å", "from_the_defect_Å": 3.0, "in_the_perfect_film": "O at 2.08, 2.10, 2.19, 2.22 and 2.24 Å; nearest metal Zn at 3.31 Å", "moved_from_there_Å": 0.12, "in_the_perfect_film_in_r²SCAN": {"C_Q_MHz": 356, "η": 0.68}, "C_Q_MHz": {"r²SCAN": 365, "LAK": 360, "HSE06": 384}, "η": {"r²SCAN": 0.83, "LAK": 0.85, "HSE06": 0.84}}], "other_atoms_within_4_Å": {"columns": "the atom (and its neighbours), its distance from the defect in Å, C_Q in MHz in the perfect film in r²SCAN, the same here in r²SCAN, LAK and HSE06, and η here in r²SCAN", "rows": ["O 109 (GaZn2, was InGaZn2) 1.77 2.22 4.14 3.91 4.27 0.67", "Zn 58 (4 O) 2.25 -19.2 -8.7 -8.7 -8.9 0.42", "Zn 61 (5 O) 2.34 4.9 8.9 8.8 8.7 0.56", "In 6 (6 O) 2.60 -188 -209 -208 -223 0.74", "O 102 (InGa2) 2.75 4.17 3.90 3.68 4.09 0.58", "Ga 48 (4 O) 2.82 -7.5 -7.1 -7.2 -7.4 0.82", "O 112 (Ga2Zn2) 2.93 -2.77 -2.30 -2.23 -2.34 0.86", "O 79 (In2GaZn, was In2Ga) 3.02 4.60 3.25 3.08 3.42 0.23", "O 100 (InGa2Zn) 3.09 -2.95 -3.30 -3.17 -3.40 0.63", "Zn 69 (4 O) 3.11 -4.8 9.1 9.2 9.3 0.60", "O 151 (Ga2Zn) 3.44 4.51 4.13 4.01 4.20 0.31", "Ga 46 (4 O) 3.48 5.9 7.3 7.2 7.6 0.68", "Ga 52 (4 O) 3.48 -19.1 -17.7 -17.7 -18.4 0.90", "O 91 (InGaZn, was In2GaZn) 3.49 3.88 -3.98 -3.88 -4.11 0.99", "O 94 (In2Ga2) 3.49 2.72 -2.97 -2.88 -3.02 0.85", "O 147 (InGaZn2) 3.61 -0.92 -1.48 -1.38 -1.57 0.69", "O 81 (In3) 3.63 4.04 4.78 4.32 5.14 0.14", "O 88 (InGa2) 3.70 5.77 5.72 5.35 5.93 0.11", "O 162 (In2Ga) 3.71 4.62 4.91 4.52 5.19 0.23", "Ga 42 (4 O) 3.88 21.0 22.9 22.9 23.9 0.67", "O 150 (GaZn3) 3.92 -2.99 -2.70 -2.60 -2.80 0.28", "Ga 39 (5 O) 3.93 11.5 11.9 12.1 12.1 0.13", "O 165 (In3Zn) 3.96 -2.65 -2.94 -2.74 -3.14 0.48"]}, "run_times": ["r²SCAN ground state, with core levels and field gradients, in VASP, 2 runs (171 to 172 atoms): 359 to 772 s each on 16 vCPUs (AMD EPYC).", "LAK ground state, with core levels and field gradients, in VASP (172 atoms): 626 s on 16 vCPUs (Intel Xeon).", "HSE06 ground state, with core levels and field gradients, in VASP (172 atoms): 3,556 s on 16 vCPUs (AMD EPYC)."]}